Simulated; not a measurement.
{"formula": "BaMoF5", "space_group": "C2/c", "property": "altermagnetism and spin splitting", "method": {"name": "r²SCAN+U (U = 2.7 eV on Mo)", "program": "dft", "known_error": "Its classing of a given order agreed with a second analysis for all 137 antiferromagnets in our tests, and r²SCAN overstated the largest splitting by 40% in the one metal that we set against photoemission (Yang et al., arXiv:2405.12575)."}, "notes": ["These values belong to the calculated collinear order, which may well not be the real one, and another order would have others.", "A mean splitting is over a k-mesh with points where symmetry allows no splitting, which in our tests made it typically 5% too low, and can hide most of a small one.", "The remaining notes are on the crystal's structure and ground state.", "The gap in r²SCAN+U may be too narrow, but a U on Mo or W can also open a gap in a crystal that is really a metal.", "r²SCAN+U can choose the wrong magnetic order, or give one to a crystal that really has none."], "caution": "Some of these results are doubtful; see the notes after them.", "structure": {"cell": {"a": 10.001, "b": 7.269, "c": 8.281, "beta": 114.44}, "sites": [["Ba", "4e", 0, 0.4558, 0.25], ["Mo", "4a", 0, 0, 0], ["F", "4e", 0, 0.067, 0.25], ["F", "8f", 0.0095, 0.2823, 0.9725], ["F", "8f", 0.2225, 0.019, 0.6128]], "relaxed_in": "r²SCAN+U (U = 2.7 eV on Mo)", "starting_structure": "a calculated one from the Alexandria database"}, "values": {"is_altermagnet": true, "largest_spin_moment_within_a_sphere_μB": 1.71, "wave_type": "d", "mean_splitting_in_the_top_1_eV_of_filled_states_eV": 0.009, "mean_splitting_in_the_bottom_1_eV_of_empty_states_eV": 0.008, "largest_splitting_in_those_filled_states_eV": 0.044, "is_clearly_below_other_sorts_of_order": false, "best_other_order_less_best_altermagnet_meV_per_magnetic_atom": 0.0}, "ground_state": {"method": "r²SCAN+U", "program": "dft", "energy_above_hull_meV_per_atom": 45, "magnetic_order": "antiferromagnetic"}, "notes_on_the_results": {"notes": ["In the calculated order, spins are opposed in all of the Mo–Mo pairs at 4.14 Å. The real crystal's pattern can be another.", "It is an altermagnet, of d-wave type. No translation or inversion takes one spin's atoms to the other's, but a twofold rotation does. So the two spins' bands are split, with a sign that changes across two surfaces through Γ. Of the orders that were searched, the best that isn't an altermagnet lies within 0.5 meV per Mo of it, which is too close to rank. That compares the best order of each sort on the structure and k-points of the search's rougher runs, and so leaves out what each gains by relaxing. The two oppose about the same shares of the near pairs of spins, so a list of orders by those shares may show them as one. An order that alternates from cell to cell is no altermagnet. For each of the 5 distinct ways to double the cell, the one that is most like this order was also run, with no atom moved from this order's own relaxed structure. The lowest of those, which alternates across the (100) planes, lies within 0.5 meV per Mo of it, which is too close to rank. The energy that is given for the best other order counts the lowest of the doubled cells too.", "The splittings leave out spin–orbit coupling, and are between each band and the same band of the other spin at its k-point. The largest splitting found in the top 1 eV of the filled states is 0.044 eV, between −0.06 and −0.01 eV from the valence top, at the zone-boundary point k = (0.5, 0.5, 0). Bands are paired in order of energy, which understates a splitting where they cross. Here k is in the reciprocal axes of the conventional cell.", "The remaining notes are on the crystal's structure and ground state.", "The crystal lies 45 meV per atom above another structure of this formula, one built by analogy with a form of BaCrF₅, in space group P2_12_12_1."]}, "run_times": {"this_property": ["r²SCAN+U single point, 6 runs (spin-polarised): from 14 s (14 atoms, 96 k-points) to 37 s (28 atoms, 48 k-points) on 16 vCPUs (AMD EPYC), summing to 2.4 min."]}}